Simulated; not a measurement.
{"formula": "Sr3Cu2O4F2", "space_group": "I4/mmm", "property": "magnetic ordering temperature, exchange couplings and magnons", "method": {"name": "r²SCAN linear response, with a classical Monte Carlo", "program": "The DFT code and UppASD 6.0.2"}, "notes": ["The spins are turned slightly, with all the electrons free to relax, and the energy is mapped on E = −Σ J e·e over pairs of unit vectors, so a positive J favours parallel spins.", "The response leaves out the U with which the crystal was relaxed.", "The Curie–Weiss temperature is much rougher than an ordering temperature, and can have the wrong sign where couplings compete.", "A coupling's neighbours are the number of such pairs that an atom of its first site has, on average.", "With the same couplings, quantum spins S would have mean-field and Curie–Weiss temperatures (S + 1)/S times as large as these classical ones.", "The remaining notes are on the crystal's structure and ground state.", "In our tests on ten oxides and oxychlorides of divalent Cu, the gap in r²SCAN with a U missed measured ones by 0.4 eV on average, and was from 1.0 too narrow to 0.4 too wide.", "r²SCAN+U can choose the wrong magnetic order, or give one to a crystal that really has none."], "caution": "Some of these results are doubtful; see the notes after them.", "structure": {"cell": {"a": 3.884, "c": 20.152}, "sites": [["Sr", "2a", 0, 0, 0], ["Sr", "4e", 0, 0, 0.1686], ["Cu", "4e", 0, 0, 0.4152], ["O", "8g", 0, 0.5, 0.0863], ["F", "4e", 0, 0, 0.2912]], "relaxed_in": "r²SCAN+U (U = 3 eV on Cu)", "starting_structure": "a calculated one from the Open Quantum Materials Database"}, "values": {"neel_temperature_K": 240, "mean_field_temperature_K": 427, "curie_weiss_temperature_K": -336, "model_keeps_the_order": true, "magnon_bandwidth_meV": 531, "fastest_magnon_speed_km_per_s": 160, "mean_spins_with_what_they_induce_μB": {"Cu": 0.61}, "chief_couplings": [{"pair": "Cu–Cu", "distance_Å": 3.42, "neighbours": 1, "spins": "opposed", "J_meV": -1.2}, {"pair": "Cu–Cu", "distance_Å": 3.88, "neighbours": 4, "spins": "opposed", "J_meV": -21.3}, {"pair": "Cu–Cu", "distance_Å": 5.49, "neighbours": 4, "spins": "parallel", "J_meV": 7.8}, {"pair": "Cu–Cu", "distance_Å": 7.77, "neighbours": 4, "spins": "parallel", "J_meV": -5.9}, {"pair": "Cu–Cu", "distance_Å": 8.68, "neighbours": 8, "spins": "opposed", "J_meV": -1.7}, {"pair": "Cu–Cu", "distance_Å": 10.98, "neighbours": 4, "spins": "parallel", "J_meV": 2.1}]}, "ground_state": {"method": "r²SCAN+U", "program": "dft", "energy_above_hull_meV_per_atom": 30, "magnetic_order": "antiferromagnetic"}, "notes_on_the_results": {"notes": ["In this calculation it is an insulator.", "All of one atom's couplings add up to: Cu +110 meV. In such a sum each counts as positive where it favours this order. The model fades them out between 7 and 14 Å, and each sum is of the faded ones, though the chief couplings are given whole. In the model, parallel spins lie 99 meV per spin above this order, with the structure held.", "In the model this order is stable against every small turn, so no spiral, canting or other order lies lower.", "In one direction its order has next to no stiffness, since its layers or chains are hardly coupled or since couplings cancel, and a lone layer or chain of such spins never quite orders. So the Monte Carlo's figure is only an estimate: the temperature at which the order spreads across the finite sample that was simulated, or across one of its layers. Whether and where the real crystal orders would depend on its anisotropy and on quantum fluctuations, which are left out.", "The magnons are from linear spin-wave theory without anisotropy. The long waves' speed in the slowest direction couldn't be settled.", "The response is on a k-mesh of 100 points, with a smearing of 0.05 eV.", "On Cu, r²SCAN's magnons are probably too high, as Sr₂CuO₂Cl₂'s are by nearly half."]}, "run_times": {"this_property": ["r²SCAN single point (22 atoms, 48 k-points, spin-polarised, light settings): 42 s on 4 vCPUs (AMD EPYC).", "r²SCAN single point with exchange couplings (22 atoms, 100 k-points, spin-polarised): 3.7 min on 16 vCPUs (Intel Xeon).", "UppASD, classical Heisenberg Monte Carlo temperature scan with the model's ground state and spin waves (4 spins and 282 couplings per cell, supercells of some thousands of spins): 4.1 min on 2 vCPUs (AMD EPYC).", "Together these used 70 vCPU-minutes."]}}